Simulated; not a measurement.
{"material": "amorphous Si₅₀B₂₂Mg₁₈Al₁₀ oxynitride with 20% N", "nominal_atomic_percent": {"Al": 3.99, "B": 8.77, "Mg": 7.17, "N": 12.03, "O": 48.12, "Si": 19.93}, "how_its_cells_were_made": "The learned potential PET-MAD-S 1.6 cooled 6 melts of about 100 atoms (starting temperature 4000 to 4400 K) at 110 to 120 K/ps, with its pressure corrected to DFT's, to 45% of their starting temperature, and then to 300 K in a few ps. VASP, in r²SCAN+rVV10 without spin, then relaxed each glass's atoms and volume at 0 K. Springs kept the hot anions from pairing. So fast a quench leaves more disorder than a real glass has, and the composition may really crystallise or unmix.", "caution": "Some of these results are doubtful; see the notes after them.", "cells": 6, "density": {"method": "The volume that VASP's r²SCAN+rVV10 gave after the learned potential's quench.", "known_error": "It was 4% from the measured density (root mean square) in 45 oxide glasses and dense films.", "g_per_cm3": 2.54}, "thermal_conductivity": {"method": "Calculated by the harmonic theory of Allen and Feldman, in r²SCAN+rVV10 without spin, by our plane-wave PAW DFT code. That relaxed each cell's atoms again at its volume, to 0.003 eV/Å, and found its force constants by perturbation theory, at 500 eV and Γ. They were interpolated to 4×4×4 wavevectors, with the long-ranged forces of the Born charges. A mode's diffusivity sums its couplings to the others by the heat flux, and we gave that sum's delta function a Gaussian's standard deviation of 1.5 to 1.6 meV, which is four spacings of the lower half of the modes. The modes have Bose–Einstein statistics, and the structure is frozen at every temperature. Anharmonicity, the long free paths of sound waves, any electrons' heat and a film's interfaces are left out.", "known_error": "It usually reads low, and it failed its check on films. For about 55 bulk oxide glasses at room temperature, it gave a median 0.8 of the measured value, and 0.65 to 1.1 for eight in ten. About a quarter of those were measured as diffusivities, which we multiplied by our own heat capacities. For 19 oxide and nitride films the median was 0.8 too, but that range was 0.5 to 1.6, and it predicted the changes between one laboratory's films no better than assuming none. In–Zn and In–Ga–Zn oxides read 0.45 to 0.75, and no oxide of Hf or Zr could be checked. Other temperatures are nearly unchecked, and the cold values can be much lower still, as Si₃N₄'s was at 100 K.", "numerical_tests": "In tests on three to fourteen oxide cells each, other k-points, a higher cutoff or HSE06 moved the value at 300 K by under 2%. Twice the atoms moved Al₂O₃'s by 2%, and SiO₂'s by −1 ± 8%. VASP's force constants, with our own sum, agreed within 3% in two cells.", "at_300_k_w_per_m_k": 0.921, "its_standard_error_over_the_cells": 0.04, "by_cell_at_300_k_w_per_m_k": {"1": 1.03, "2": 0.775, "3": 0.99, "4": 0.921, "5": 0.904, "6": 0.912}, "thermal_diffusivity_at_300_k_mm2_per_s": 0.46, "by_temperature_w_per_m_k": {"100 K": 0.419, "150 K": 0.611, "200 K": 0.748, "250 K": 0.847, "300 K": 0.921, "400 K": 1.02, "500 K": 1.08, "600 K": 1.12}}, "minimum_thermal_conductivity": {"method": "Cahill and Pohl's formula, for comparison, with the speeds of sound from Voigt's averages of VASP's r²SCAN+rVV10 elastic constants. For those a learned potential proposed how the ions follow a strain.", "known_error": "For about 75 oxides and nitrides, the value at 300 K was a median 1.0 times the measured one, and 0.7 to 1.6 for eight in ten. Such cells' Young's moduli average about a fifth under the measured ones, so the speeds are probably a tenth low.", "longitudinal_and_transverse_speeds_km_per_s": [6.58, 3.77], "at_300_k_w_per_m_k": 1.2, "at_high_temperature_w_per_m_k": 1.5}, "thermodynamics": {"method": "Our harmonic sums over the same r²SCAN+rVV10 modes of our DFT code, at constant volume.", "known_error": "They weren't checked against measurements. They leave out anharmonicity, expansion, the glass transition and the configurational entropy.", "heat_capacity_j_per_g_k": {"100 K": 0.261, "150 K": 0.427, "200 K": 0.569, "250 K": 0.688, "300 K": 0.788, "400 K": 0.937, "500 K": 1.04, "600 K": 1.11}, "vibrational_entropy_at_300_k_j_per_k_and_mole_of_atoms": 13.3, "zero_point_energy_mev_per_atom": 105.0}, "vibrations": {"method": "Our sums over the same harmonic r²SCAN+rVV10 modes and Allen–Feldman diffusivities of our DFT code, with the cells pooled. A participation ratio is 1 where all atoms share a mode's energy equally.", "known_error": "They weren't checked against measurements. In four cells of various glasses, VASP's wavenumbers agreed within about 5 cm⁻¹ (root mean square). So small a cell describes the lowest band poorly, and overstates a localised mode's participation ratio.", "columns": ["per cent of the modes", "their mean diffusivity in mm²/s", "per cent of the conductivity at 300 K", "their mean participation ratio at Γ", "per cent of the infrared intensity at Γ, by the Born charges of every cell"], "by_wavenumber_per_cm": {"0 to 100": [4.2, 0.9, 13.8, 0.39, 0.2], "100 to 200": [11.6, 0.629, 25.6, 0.43, 1.0], "200 to 300": [12.6, 0.537, 22.0, 0.43, 2.2], "300 to 400": [12.5, 0.455, 16.6, 0.45, 4.5], "400 to 500": [11.0, 0.35, 9.8, 0.43, 7.5], "500 to 600": [8.6, 0.274, 5.0, 0.35, 6.5], "600 to 700": [7.1, 0.235, 2.9, 0.3, 5.5], "700 to 800": [6.5, 0.184, 1.7, 0.25, 5.9], "800 to 900": [5.0, 0.136, 0.7, 0.17, 9.6], "900 to 1000": [5.6, 0.149, 0.7, 0.15, 14.7], "1000 to 1100": [5.8, 0.179, 0.6, 0.15, 13.7], "1100 to 1200": [4.2, 0.188, 0.4, 0.11, 9.4], "1200 to 1300": [2.0, 0.114, 0.1, 0.06, 5.6], "1300 to 1400": [1.5, 0.146, 0.1, 0.05, 6.3], "1400 to 1500": [1.0, 0.105, 0.0, 0.04, 3.2], "1500 to 1600": [0.3, 0.044, 0.0, 0.03, 1.0], "1600 to 1700": [0.1, 0.025, 0.0, 0.02, 0.3], "1700 to 1800": [0.1, 0.049, 0.0, 0.02, 0.4], "1800 to 1900": [0.1, 0.038, 0.0, 0.02, 0.7], "1900 to 2000": [0.3, 0.025, 0.0, 0.02, 1.7]}}, "dielectric_response": {"method": "Perturbation theory in r²SCAN+rVV10 by our DFT code, on a shifted 2×2×2 mesh, with the ions' part from the harmonic modes at Γ. One soft mode can dominate that part in a cell, so these are medians over every cell.", "known_error": "These weren't themselves checked against measurements. In 356 oxide cells both constants were a median 2% above those of a method in VASP, whose static constant erred by about 25% against measured oxides. That one was 1.6 to 1.8 times too high for five of nine films with much La or Zr, and only 0.4 to 0.6 of the four highest measured constants, those of Nb₂O₅, SrTa₂O₆, LaLuO₃ and a bismuth borate.", "electronic_dielectric_constant": 2.63, "static_dielectric_constant": 6.09, "mean_born_charges_e": {"Al": 2.75, "B": 1.99, "Mg": 2.06, "N": -1.99, "O": -1.72, "Si": 3.14}}, "notes_on_the_results": {"caution": ["In these cells, as last relaxed in r²SCAN+rVV10 by our DFT code, boron has only two neighbours within 2 Å at 8 of 52 sites. The learned potential's fast quench often leaves such atoms, which a real glass needn't have. In r²SCAN+rVV10, cells with them typically have a harmonic mode at 1,800 to 2,100 cm⁻¹, which cells without them lack."]}, "run_times": ["r²SCAN+rVV10 relaxation, perturbation theory with a field and Allen–Feldman sums in our DFT code, 6 runs (98 to 103 atoms): 349 to 434 s each on 16 vCPUs (AMD EPYC)."]}